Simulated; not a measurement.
{"formula": "Y4SnCBi", "space_group": "Cmcm", "property": "electric field gradients and quadrupole couplings", "method": {"name": "r²SCAN", "program": "dft", "known_error": "In our tests on 74 crystals, 83 quadrupole couplings of various elements lay typically 10% from the measured ones, and within 25% four times in five, though small ones can be far off."}, "notes": ["The gradients are for atoms at rest. Vzz is the tensor's principal value of largest size. A coupling is the size of eQVzz/h, for the isotope's tabulated quadrupole moment Q (Stone, IAEA, INDC(NDS)-0833, 2021, and for Bi arXiv:2503.19488). A site's number counts its element's sites in the structure's order. The gradients are calculated with harder PAW data than usual, which can change the gradients at elements other than Bi by about a tenth.", "Spin–orbit coupling is left out, which can move the gradients at and beside Sn and Bi. In our tests it moved some heavy elements' by next to nothing, and Bi's in Bi₂Se₃ by over half."], "caution": "Some of these results are doubtful; see the notes after them.", "values": {"sites": {"Y1": {"Vzz_1e21_V_per_m2": -12.6, "asymmetry": 0.32}, "Y2": {"Vzz_1e21_V_per_m2": -11.2, "asymmetry": 0.38}, "Y3": {"Vzz_1e21_V_per_m2": -24.0, "asymmetry": 0.22}, "Sn": {"Vzz_1e21_V_per_m2": -7.14, "asymmetry": 0.04}, "C": {"Vzz_1e21_V_per_m2": 0.73, "asymmetry": 0.04}, "Bi": {"Vzz_1e21_V_per_m2": -17.4, "asymmetry": 0.12, "Vzz_axis": "along b (towards a neighbouring Y)", "isotope": "209Bi", "quadrupole_coupling_size_MHz": 177, "highest_NQR_line_MHz": 29.5}}}, "structure": {"cell": {"a": 6.814, "b": 15.904, "c": 6.82}, "sites": [["Y", "4c", 0, 0.0906, 0.25], ["Y", "4c", 0, 0.4051, 0.25], ["Y", "8d", 0.25, 0.25, 0], ["Sn", "4c", 0, 0.891, 0.25], ["C", "4c", 0, 0.2496, 0.25], ["Bi", "4c", 0, 0.6058, 0.25]], "relaxed_in": "r²SCAN", "starting_structure": "a calculated one from the Alexandria database"}, "ground_state": {"method": "r²SCAN", "program": "dft", "energy_above_hull_meV_per_atom": 42, "magnetic_order": "none"}, "notes_on_the_results": {"notes": ["By Löwdin's projections, Bi's p orbital along the axis of Vzz holds 1.34 electrons, and the two across it 1.29 each on average. These counts move charge from anions to cations, so they compare only between sites with like neighbours, and to about 0.03 electron. In our tests an imbalance of under 0.2 electron followed the gradient poorly.", "At Y1, Y2, Y3, Sn and C, a coarser mesh of k-points may change the gradient by up to a quarter, or by 0.04 × 10²¹ V/m² where it is small."]}, "run_times": {"this_property": ["r²SCAN single point with electric field gradients, 2 runs (14 atoms, 800 eV cutoff): 16 s (300 k-points) and 71 s (480 k-points) on 16 vCPUs.", "r²SCAN single point (14 atoms, 300 k-points): 9 s on 16 vCPUs (AMD EPYC).", "Together these used 26 vCPU-minutes."]}}